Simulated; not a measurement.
{"film": "amorphous Ga–Zn oxide (Ga:Zn = 2:1)", "defect": "one H in an oxygen vacancy", "method": "Plane-wave PAW DFT in VASP 6.6.1, with the potentials In_d, Ga_d_GW, Zn, O and H, at 450 eV, in a periodic amorphous cell of about 72 metal atoms, made self-consistent at the one k-point (¼, ¼, ¼). Each run begins with a rough one in PBEsol, which in a charged cell gives a BRMIX warning, as it starts from neutral atoms. Every run is a single point at a structure that r²SCAN relaxed in our DFT code, in a cell that a learned potential had quenched. A defect's structure is a minimum from a search about one site. It needn't be the lowest there, nor its charge the stable one. The cell has one defect for about 100 O, and a uniform background cancels any charge. Its O are matched to the perfect film's by the least movement, which also names any vacant site, and a distance from the defect is from the nearest of that site and its H. r²SCAN and LAK are meta-GGAs, and HSE06 is a screened hybrid. A shift is a core electron's binding energy, as XPS sees it, less its element's mean in the perfect cell. An initial-state shift has no hole, and is that of the depth of r²SCAN's 1s level, for the metals too. A shift with the hole comes from the cost in total energy of taking an electron from one atom's O 1s, In 3d, Ga 2p or Zn 2p shell and out of the cell, while the valence electrons relax, without spin, and the atoms and the other core electrons are held. That cost less the 1s level's depth is set against its mean over eight O, or two atoms of that metal, drawn at random from the perfect cell, and the difference is added to the initial-state shift. A defect's cell is aligned with the perfect one on the levels of the half of the atoms that lie furthest from the defect. The atoms described are any hydroxyl's O, the nearest metal to any H on metal and, where electrons are trapped, the nearby metal or pair of metals whose spheres gain most s electrons in r²SCAN. Beside an H, those must also match the metals that hold the electrons in our DFT code. If that leaves no O or no metal, the most changed one is added, which is that within 4 Å whose 1s level the defect moves most, up or down. In, Ga and Zn count as bonded to O within 2.65, 2.35 and 2.5 Å, and to H within 2.45, 2.2 and 2.25, and H to O within 1.3.", "film's_making": "The film is modelled by 8 cubic, periodic and stoichiometric cells of 168 atoms, with no surface and no hydrogen of their own. A learned potential cooled each from a melt, at 10 K/ps from 1,900 to 700 K, at no pressure. r²SCAN relaxed the cells to zero pressure, though a cube keeps a shear stress of about 1 GPa, and aged them: it put a vacancy (neutral, and +2) or a proton at each O, or a hydride beside each metal atom, relaxed, undid that and relaxed again, and kept any form that was over 0.04 eV lower with no O–O or metal–metal bond. A wider search can still find lower ones. A sputtered or ALD film isn't made so, and its structure may differ.", "known_errors": "An initial-state shift can have the wrong sign beside a defect: in our first 450 or so defects, r²SCAN's hole added 0.4 to 1.0 eV at a hydroxyl, and took 0.3 to 1.0 eV from a metal with trapped electrons, 0.2 ± 0.1 from a hydride's metal and 0.1 ± 0.2 from an O beside a vacancy. Beside a charged defect that was alone, with no free carriers, the shifts would be roughly 0.2 eV higher for each positive charge and lower for each negative one, which can be 100% of them, and that isn't added. The few drawn atoms leave the zero of the shifts with a hole unsure by about 0.04 eV, or 8% of a shift of 0.5 eV. In five defects' cells, a cutoff of 600 eV or four k-points moved r²SCAN's shifts by at most 0.01 eV, or 2% of their mean size. Between gases, such shifts were within about 5% of those of PySCF with all electrons, though each metal had only two or three gases. No larger cell was tried, and no second code has repeated a film.", "lab_check": "Against hydroxyls' measured O 1s shifts in eight crystalline hydroxides and oxyhydroxides, r²SCAN's were 14% (0.16 eV) off on average, mostly too small, which passes our bar of 25%. LAK's and HSE06's were 12% off. In amorphous InGaZnO₄, ZnGa₂O₄ and ZnAl₂O₄, seven separations of O 1s from a metal's line, less the same in that metal's own oxide, were 92% (0.23 eV) off in r²SCAN, which misses that bar, though the sources themselves scatter by 0.1 to 0.3 eV. The shifts of metal–metal bonds in GaSe and InSe had the right sign and were 33% too small, but are too few for a test. No shift at a vacancy or a hydride was checked.", "series": "XPS shifts: single H atoms in oxygen vacancies in amorphous Ga–Zn oxide (Ga:Zn = 2:1)", "cell": {"name": "cell 6, site 112", "atoms_with_no_defect": "Ga48 Zn24 O96", "side_Å": 12.84, "film's_density_g/cm³": 5.08}, "charge": "−1", "hydrogen_is": "H on metal", "metals_about_the_vacant_site_in_the_perfect_film": "Ga3", "atoms_within_4_Å_of_the_defect_or_described_below,_by_their_numbers_in_this_cell,_xyz_in_Å": "the vacant site: -0.77 1.16 0.59; H 167: 0.00 0.00 0.00; Ga 39: -0.41 1.52 1.70; Ga 4: 0.02 -1.56 -0.03; Ga 29: -2.52 1.21 0.52; O 113: 1.19 2.31 1.06; O 126: 2.07 0.91 -1.28; O 133: 1.83 -1.86 -0.21; O 100: -0.30 0.10 2.94; Ga 33: 2.69 -0.24 0.03; O 122: -1.18 -2.22 1.22; Ga 1: 1.32 2.51 -0.79; O 165: -1.45 0.22 -2.52; O 90: -1.04 2.75 3.06; O 158: -3.18 -0.46 -0.05; O 76: -1.08 -2.47 -1.26; O 75: -3.26 2.06 -1.10; O 139: -0.03 2.82 -1.99; O 130: -3.73 1.84 1.84; O 114: -0.41 4.47 0.64; O 149: 2.85 0.03 1.85; Zn 51: -1.71 -1.30 2.84; Zn 59: -1.03 -1.54 -2.95; Ga 36: -2.67 -2.25 -0.04; Zn 50: -2.81 1.84 3.55; Zn 65: -3.31 0.11 -1.90; Ga 34: -0.62 1.63 -3.29; Ga 25: -1.19 4.52 2.29; Zn 54: 2.30 0.32 -3.09; Zn 70: -0.69 4.59 -1.21; Zn 55: 1.41 4.29 1.52", "about_this_form": ["Its H is bonded as at charge +1, and metals nearby trap the two further electrons. Except in Ga-rich films with no In, such forms nearly always lie over their site's form at +1 in HSE06, even with the Fermi level at the conduction edge."], "atoms": [{"line": "O 1s of atom 114", "is": "the most changed O within 4 Å", "neighbours_(and_how_many_O_each_metal_has)": "Ga at 1.82 Å (4 O), Zn at 1.87 Å (4 O), Zn at 2.02 Å (4 O)", "from_the_defect_Å": 3.33, "in_the_perfect_film": "Ga at 1.88 Å (4 O), Zn at 1.94 Å (4 O), Ga at 2.09 Å (5 O), Zn at 2.14 Å (5 O)", "moved_from_there_Å": 0.58, "initial-state_shift_in_r²SCAN_eV": -0.67, "of_which_the_change_from_the_perfect_film_eV": -0.52, "shift_with_the_hole_eV": {"r²SCAN": -0.76, "LAK": -0.77, "HSE06": -0.81}}, {"line": "Ga 2p of atom 4", "is": "the nearest metal to an H on metal", "neighbours": "O at 1.84, 1.86 and 1.89 Å; H at 1.56 Å; nearest metal Ga at 2.78 Å", "from_the_defect_Å": 1.56, "in_the_perfect_film": "O at 1.78, 1.80, 1.88 and 1.92 Å; nearest metal Ga at 2.79 Å", "moved_from_there_Å": 0.6, "initial-state_shift_in_r²SCAN_eV": -0.22, "of_which_the_change_from_the_perfect_film_eV": -0.33, "shift_with_the_hole_eV": {"r²SCAN": -0.45, "LAK": -0.46, "HSE06": -0.51}}, {"line": "Ga 2p of atom 29", "is": "a metal with a share of the trapped electrons", "neighbours": "O at 1.89, 1.90 and 1.97 Å; nearest metal Ga at 2.43 Å", "from_the_defect_Å": 1.75, "in_the_perfect_film": "O at 1.81, 1.85, 1.85 and 1.95 Å; nearest metal Zn at 2.71 Å", "moved_from_there_Å": 0.22, "s_electrons_gained_in_r²SCAN": 0.12, "initial-state_shift_in_r²SCAN_eV": -0.03, "of_which_the_change_from_the_perfect_film_eV": -0.07, "shift_with_the_hole_eV": {"r²SCAN": -0.46, "LAK": -0.49, "HSE06": -0.51}}, {"line": "Ga 2p of atom 39", "is": "a metal with a share of the trapped electrons", "neighbours": "O at 1.89, 1.89 and 1.94 Å; nearest metal Ga at 2.43 Å", "from_the_defect_Å": 1.22, "in_the_perfect_film": "O at 1.80, 1.86, 1.88 and 1.90 Å; nearest metal Ga at 2.78 Å", "moved_from_there_Å": 0.75, "s_electrons_gained_in_r²SCAN": 0.06, "initial-state_shift_in_r²SCAN_eV": -0.01, "of_which_the_change_from_the_perfect_film_eV": -0.14, "shift_with_the_hole_eV": {"r²SCAN": -0.45, "LAK": -0.48, "HSE06": -0.5}}], "other_atoms_within_4_Å": {"columns": "the atom (and its neighbours), its distance from the defect in Å, its initial-state shift in r²SCAN, and the change in that from the perfect film, in eV", "rows": ["O 113 (Ga2Zn, was Ga3Zn) 2.32 0.10 0.08", "O 126 (Ga2Zn) 2.60 0.16 0.18", "O 133 (Ga3) 2.62 -0.12 -0.33", "O 100 (Ga2Zn) 2.62 -0.35 -0.07", "Ga 33 (4 O) 2.70 0.21 0.13", "O 122 (Ga3Zn, was Ga2Zn) 2.79 -0.31 0.20", "Ga 1 (4 O, was 5 O) 2.85 0.29 0.20", "O 165 (GaZn2) 2.92 -0.64 -0.15", "O 90 (Ga2Zn2) 2.95 0.04 -0.29", "O 158 (Ga2Zn) 2.97 -0.30 -0.13", "O 76 (Ga2Zn2) 2.98 -0.19 -0.31", "O 75 (Ga3Zn) 3.14 0.42 -0.01", "O 139 (Ga2Zn) 3.15 0.14 0.35", "O 130 (Ga2Zn2, was GaZn2) 3.29 -0.06 0.20", "O 149 (Ga2Zn) 3.39 0.12 0.08", "Zn 51 (4 O) 3.47 -0.04 0.20", "Zn 59 (4 O) 3.48 0.16 -0.09", "Ga 36 (5 O) 3.49 -0.35 0.01", "Zn 50 (4 O) 3.67 0.61 0.02", "Zn 65 (4 O) 3.71 -0.34 -0.07", "Ga 34 (4 O) 3.73 0.03 0.12", "Ga 25 (4 O) 3.79 -0.32 -0.25", "Zn 54 (4 O) 3.87 -0.28 -0.07", "Zn 70 (4 O) 3.88 -0.19 -0.02", "Zn 55 (4 O, was 5 O) 3.93 0.13 0.29"]}, "initial-state_shifts_in_r²SCAN_of_the_cell's_95_O": {"mean_change_from_the_perfect_film_of_the_14_within_4_Å_eV": -0.05, "greatest_eV": {"here": 0.85, "at_the_same_sites_in_the_perfect_film": 0.83}, "number_over_+0.8_eV": {"here": 2, "at_the_same_sites_in_the_perfect_film": 2}}, "rough_addition_to_the_shifts_beside_the_defect_if_it_were_alone,_with_no_background_or_free_carriers,_as_a_point_charge_in_the_film's_calculated_static_permittivity_eV": -0.25, "mean_seconds_for_one_hole_on_16_vCPUs,_with_the_last_two_starting_from_r²SCAN's_orbitals": {"the start in PBEsol": 249, "r²SCAN": 300, "LAK": 326, "HSE06": 2955}, "run_times": ["r²SCAN ground state, with core levels and field gradients, in VASP, 2 runs (168 atoms): 411 to 706 s each on 16 vCPUs (AMD EPYC, Intel Xeon).", "single points with a core hole in r²SCAN, then LAK, then HSE06, in VASP, 4 runs (168 atoms): 3,449 to 4,351 s each on 16 vCPUs (AMD EPYC, Intel Xeon).", "LAK ground state, with core levels and field gradients, in VASP (168 atoms): 816 s on 16 vCPUs (AMD EPYC).", "HSE06 ground state, with core levels and field gradients, in VASP (168 atoms): 3,298 s on 16 vCPUs (AMD EPYC)."]}